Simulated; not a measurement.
{"formula": "CdZnTeSe", "space_group": "R3m", "property": "Seebeck coefficient against doping and temperature", "of": {"carriers": "holes"}, "method": {"name": "Boltzmann equation at a constant relaxation time, on HSE06's bands with spin–orbit coupling, as our own script fitted them to its levels and r²SCAN's", "program": "The DFT code and BoltzTraP2 26.3.1", "known_error": "In our tests on 16 doped crystals with gaps under 1 eV in r²SCAN, it missed 66 measured coefficients by 20 μV/K in the median, and nine in ten by under 70."}, "notes": ["BoltzTraP2 interpolated the bands from 132 k-points that symmetry leaves distinct, and misses further points near the edges by about 1 meV.", "Each mass is that of one parabolic band with as many holes and the same conductivity or Seebeck coefficient.", "The values without an axis are for grains of all orientations side by side.", "While one sign of carrier conducts, the coefficient depends on how the relaxation time changes with energy, and not on its length. The second set of values has scattering in proportion to the density of states, which in doped crystals missed measurements by more, nearly always falling short, and sometimes had the wrong sign.", "Doping only moves the Fermi level in the static crystal's bands, which is crude at 10²¹ per cm³. Phonon drag and polarons are left out, and whether the crystal can be so doped or so heated isn't calculated.", "The remaining notes are on the crystal's structure and ground state.", "Without spin–orbit coupling, a narrow gap in r²SCAN+rVV10 of a compound of Sb, Te, Hg or Tl can be too wide as well as too narrow.", "With spin–orbit coupling a gap in r²SCAN+rVV10 is usually too narrow, so it needn't be nearer the real one than the gap without."], "values": {"net_doping_per_cm3": [1e+18, 1e+19, 1e+20, 1e+21], "seebeck_coefficient_microvolt_per_K": {"300 K": [375, 193, 84, 28], "600 K": [505, 314, 159, 56], "900 K": [588, 392, 216, 83]}, "seebeck_coefficient_with_scattering_by_density_of_states_microvolt_per_K": {"300 K": [300, 121, 21, 11], "600 K": [408, 216, 69, 23], "900 K": [481, 287, 118, 35]}, "seebeck_coefficient_by_axis_microvolt_per_K": {"a": {"300 K": [372, 190, 80, 27], "600 K": [499, 307, 154, 54], "900 K": [581, 386, 210, 80]}, "c": {"300 K": [409, 228, 118, 33], "600 K": [558, 365, 197, 65], "900 K": [634, 437, 250, 97]}}, "conductivity_over_relaxation_time_1e18_per_ohm_m_s": {"300 K": [0.08, 0.73, 5.1, 36], "600 K": [0.059, 0.57, 4.8, 35], "900 K": [0.049, 0.48, 4.4, 34]}, "conductivity_over_relaxation_time_by_axis_1e18_per_ohm_m_s": {"a": {"300 K": [0.11, 1.0, 6.7, 44], "600 K": [0.079, 0.76, 6.2, 43], "900 K": [0.064, 0.63, 5.7, 41]}, "c": {"300 K": [0.017, 0.17, 1.8, 20], "600 K": [0.018, 0.18, 1.9, 19], "900 K": [0.019, 0.19, 1.9, 19]}}, "undoped_seebeck_coefficient_microvolt_per_K": {"900 K": -473}, "undoped_seebeck_coefficient_with_scattering_by_density_of_states_microvolt_per_K": {"900 K": -771}, "undoped_seebeck_coefficient_by_axis_microvolt_per_K": {"a": {"900 K": -362}, "c": {"900 K": -713}}, "undoped_conductivity_over_relaxation_time_1e18_per_ohm_m_s": {"900 K": 0.00063}, "undoped_conductivity_over_relaxation_time_by_axis_1e18_per_ohm_m_s": {"a": {"900 K": 0.00065}, "c": {"900 K": 0.0006}}, "undoped_carriers_of_each_sign_per_cm3": {"900 K": 2700000000000000.0}, "fermi_level_below_the_valence_band_top_eV": {"300 K": [-0.05, 0.02, 0.14, 0.41], "600 K": [-0.17, -0.04, 0.11, 0.4], "900 K": [-0.32, -0.14, 0.06, 0.39]}, "conductivity_mass_in_electron_masses": {"300 K": [0.35, 0.39, 0.56, 0.79], "600 K": [0.48, 0.5, 0.59, 0.81], "900 K": [0.58, 0.59, 0.64, 0.84]}, "seebeck_mass_in_electron_masses": {"300 K": [0.4, 0.42, 0.63, 0.93], "600 K": [0.55, 0.57, 0.72, 0.95], "900 K": [0.69, 0.7, 0.79, 0.97]}, "highest_power_factor_over_relaxation_time_1e10_W_per_m_K2_s": {"300 K": 4.7, "600 K": 15, "900 K": 26}, "doping_at_that_power_factor_per_cm3": {"300 K": 3e+20, "600 K": 3e+20, "900 K": 4e+20}, "seebeck_coefficient_at_that_power_factor_microvolt_per_K": {"300 K": 60, "600 K": 104, "900 K": 129}, "with_a_coefficient_of_at_least_100_microvolt_per_K": {"highest_power_factor_over_relaxation_time_1e10_W_per_m_K2_s": {"300 K": 3.2}, "doping_at_that_power_factor_per_cm3": {"300 K": 5e+19}, "seebeck_coefficient_at_that_power_factor_microvolt_per_K": {"300 K": 101}}, "gap_of_these_bands_eV": 1.38}, "structure": {"cell": {"a": 4.308, "c": 21.078}, "sites": [["Cd", "3a", 0, 0, 0], ["Zn", "3a", 0, 0, 0.4918], ["Te", "3a", 0, 0, 0.8666], ["Se", "3a", 0, 0, 0.3761]], "relaxed_in": "r²SCAN+rVV10", "starting_structure": "a calculated one from the Alexandria database"}, "ground_state": {"method": "r²SCAN+rVV10", "program": "dft", "energy_above_hull_meV_per_atom": 32, "magnetic_order": "none"}, "notes_on_the_results": {"notes": ["The bands are r²SCAN's, corrected by a fit to HSE06's own levels at 48 k-points. Near the edges the fit misses a point that is left out of it by about 1 meV, on average.", "The bands have a gap of 1.38 eV, against a gap of 0.99 eV in r²SCAN with spin–orbit coupling.", "Within 0.3 eV of their top, the valence bands have maxima at Γ (one valley) and at Γ (one valley, 0.16 eV lower).", "The undoped values hang on the gap, and the coefficient above all on the assumption that electrons and holes have the same relaxation time. At 900 K they hold only for a perfect crystal, since a real one's defects can outnumber so few carriers. At 300 and 600 K the gap is too wide for the sums to give them.", "The highest power factor is sought among the dopings of 10¹⁷ to 10²¹ per cm³ that give the coefficient the carriers' own sign, and leave the Fermi level within 0.5 eV of the gap. At 300 K its coefficient is under 100 μV/K in size, so the carriers' own conduction of heat would leave a poor thermoelectric."]}, "run_times": {"this_property": ["r²SCAN single point, 2 runs (4 atoms): 3 s (108 k-points) and 8 s (392 k-points) on 4 vCPUs (Intel Xeon 6975P-C).", "r²SCAN single point with band energies, 2 runs (4 atoms, 108 k-points): 4 s (bands at 3 k-points) and 18 s (bands at 68 k-points) on 4 vCPUs.", "r²SCAN+SOC single point with band energies, 5 runs (4 atoms, 108 k-points): from 16 s (bands at 10 k-points) to 29 s (bands at 60 k-points) on 4 vCPUs (AMD EPYC), summing to 1.8 min.", "Gaussian-process model of a hybrid's correction to the bands, 3 runs: 1 to 2 s each on 4 vCPUs (Intel Xeon), summing to 4 s.", "HSE06+SOC single point with band energies, 2 runs (4 atoms, 64 k-points, light settings): 89 s (bands at 17 k-points) and 91 s (bands at 21 k-points) on 16 vCPUs (AMD EPYC).", "BoltzTraP2, band interpolation and Boltzmann transport (4 atoms, 8 bands, 132 irreducible k-points): 12 s on 4 vCPUs (Intel Xeon).", "BoltzTraP2, band interpolation and search for valleys (4 atoms, 8 bands, 132 irreducible k-points): 12 s on 4 vCPUs (Intel Xeon).", "Together these used 59 vCPU-minutes."]}}